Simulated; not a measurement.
{"property": "XPS core-level shifts at a defect", "host": "α-quartz SiO₂", "formula": "SiO2", "space_group": "P3_221", "defect": "Au on a site of Si", "symbol": "Au_Si(-1)", "charge": -1, "series": ["Core-level shifts of Au in α-quartz SiO₂", "Core-level shifts of the host's atoms around a guest on a site of Si in α-quartz SiO₂"], "method": "Every value is calculated by DFT, and not measured, in the plane-wave PAW program VASP 6.6.1. The cell has 144 sites, on a lattice from r²SCAN in our DFT code, with one mean-value k-point, a cutoff of 410 eV and the PAW files Au, O and Si_GW. The start is the lowest state of this charge in an earlier search of many sites, shapes and spins, in r²SCAN and HSE06. Its relaxation is in the meta-GGA r²SCAN, as a closed shell. That state's bonds, charges and core levels are used to choose at most three atoms, within 5.5 Å of the defect. On that structure, r²SCAN, the screened hybrid HSE06 and the GGA PBEsol give each one's binding energy as the difference of two total energies (ΔSCF), without and with a whole core hole. Its electron leaves the cell, the valence electrons relax, and the atoms and the other core electrons are held. The hole has no spin, and there is no spin–orbit coupling. Such an energy holds a constant of the PAW file, so only its shift is given, from a reference in the same supercell. Our own code aligns each cell with the perfect one by its far atoms' core levels, and takes out the potential of a charged defect's images, as Kumagai and Oba's point charges (Phys. Rev. B 89, 195205) in the crystal's calculated static permittivity. Bader charges are from critic2, with the smooth valence density summed in the whole density's basins, so they can differ from all-electron ones. The warm-ups start from neutral atoms' density, which in a charged cell draws a harmless warning from VASP's mixer (BRMIX).", "definitions": "A positive shift is to a higher binding energy. It's that between two peaks of one sample, with one Fermi level, in the limit of few defects. A defect that moves the Fermi level also moves all the peaks together, which isn't counted. A charged defect's own potential is counted, with no screening by free carriers or by a nearby defect of the other sign. The initial-state part is from the Kohn–Sham core level in the ground state, and the screening part is the rest, which is negative where the electrons screen the hole better than at the reference. The final state is the one that an SCF with a closed shell reached, and there are no satellites, widths or intensities. Few atoms lie beside a dilute defect, so a shift doesn't show that its peak could be seen. A small v is a vacancy.", "lab_check": "This method missed its lab check, whose mark was a mean miss of 25%. On 36 shifts of a host's atom with one or two known bonds changed, r²SCAN's mean miss was 0.63 eV, or 56% of the measured shifts' mean size (59% in HSE06 and 52% in PBEsol). Of the 34 that were measured at 0.3 eV or more, it gave 33 the right sign and 1 almost no shift, but it gave the smaller shift of Si–H in silicon the wrong sign. All are lines of O, C, Si, Ge or As, so no metal's line was checked, and none was measured at a lone defect in a bulk crystal. They are of the same bond at a surface, at an interface or in a film, where its strain, screening and charge differ. Our shift was too large in 13 of the 14 where our defect was charged (mostly O–H), and too small in 15 of the 22 where it was neutral. On 6 shifts between two forms of a guest, mostly in heavily doped or implanted samples, r²SCAN's mean miss was 2.55 eV (89%), with every sign right. Most of that miss is from two shifts in SiO₂ between forms of opposite charge, which it made about 2.5 times too large.", "known_error": "In our tests in r²SCAN, a cell about twice as large moved 35 shifts at 16 charged defects by a mean 0.02 eV (1.5% of their mean size) and at most 0.08, and 12 shifts at 6 neutral ones by a mean 0.04 eV (6%) and at most 0.15, at a deep defect in silicon. A cutoff of 600 eV with harder PAW files for the light elements moved 20 shifts by a mean 0.01 eV (0.7%). Like atoms' core levels in the perfect cells differ by up to 0.04 eV, and mostly by under 0.01, so a shift of under 0.1 eV means little. Searching 47 defects again, with three times the random moves, found a state that was over 0.1 eV lower at 5 of their 154 stable charges (3%), all in oxides.", "notes": ["Au's PAW file holds its 5s and 5p shells frozen. It wasn't tested, but in our tests on gas molecules such files made W's and Pt's 4f shifts 31 and 4% larger than all-electron ΔSCF's in PySCF.", "In our tests on a few gas molecules, the frozen core of this PAW file for Si made Si 2p shifts about 10% larger than all-electron ΔSCF's in PySCF with bonds to F or Cl, and about 20% with bonds to O."], "lines": [{"line": "Au 4f", "atom": "Au2", "which": "the defect's own Au", "neighbours_in_r²SCAN": "4 O at 1.94 to 1.96 Å", "Bader_charge_in_r²SCAN_e": 1.26, "against": "the line of Au_Si(-3) in the same crystal", "note": "With the hole the far atoms feel only part of the charge that they do of a hole in the perfect crystal (73% in PBEsol). So some charge may have fallen towards that hole, or another final state may lie close by, and this shift is less sure.", "shift_eV": {"r²SCAN": 5.44, "HSE06": 5.84, "PBEsol": 5.18}, "agreement_between_methods": "The three methods agree on the sign. They span 0.66 eV, or 12% of their mean size.", "parts_in_r²SCAN_eV": {"initial_state": 5.7, "screening": -0.26}, "alignment_and_images_included_in_r²SCAN_eV": 1.46, "reference_sites_in_r²SCAN": [{"neighbours": "4 O at 2.04 to 2.63 Å and 1 Si at 2.55 Å", "Bader_charge_e": 0.41}]}, {"line": "O 1s", "atom": "O5", "which": "the O whose bonds the defect changes most, or one of several such, which is on or near a site of its own, 1.9 Å from the nearest part of the defect", "neighbours_in_r²SCAN": "1 Si at 1.60 Å and 1 Au at 1.95 Å", "Bader_charge_in_r²SCAN_e": -1.29, "against": "the line of O in the perfect crystal", "shift_eV": {"r²SCAN": -2.5, "HSE06": -2.46, "PBEsol": -2.34}, "agreement_between_methods": "The three methods agree on the sign. They span 0.16 eV, or 7% of their mean size.", "parts_in_r²SCAN_eV": {"initial_state": -1.54, "screening": -0.96}, "alignment_and_images_included_in_r²SCAN_eV": -0.65, "reference_sites_in_r²SCAN": [{"neighbours": "2 Si at 1.61 to 1.62 Å", "Bader_charge_e": -1.62}]}, {"line": "Si 2p", "atom": "Si12", "which": "of the Si at and around the defect, the one with the largest initial-state shift, which is on or near a site of its own, 3.1 Å from the nearest part of the defect", "neighbours_in_r²SCAN": "4 O at 1.60 to 1.63 Å", "Bader_charge_in_r²SCAN_e": 3.21, "against": "the line of Si in the perfect crystal", "shift_eV": {"r²SCAN": -1.47, "HSE06": -1.47, "PBEsol": -1.43}, "agreement_between_methods": "The three methods agree on the sign. They span 0.04 eV, or 3% of their mean size.", "parts_in_r²SCAN_eV": {"initial_state": -1.28, "screening": -0.19}, "alignment_and_images_included_in_r²SCAN_eV": -0.62, "reference_sites_in_r²SCAN": [{"neighbours": "4 O at 1.61 to 1.62 Å", "Bader_charge_e": 3.23}]}], "structure_in_r²SCAN": {"shape": "One O lies between the sites, with 1 Si at 1.60 Å and 1 Au at 1.95 Å. One Au lies on a 4-fold site of Si, with 4 O at 1.94 to 1.96 Å. A 2-fold site of O is empty, 1.48 Å from the O and 1.65 Å from the Au. Those two atoms are 1.95 Å apart.", "largest_force_eV_per_Å": 0.04, "nearest_and_most_shifted_atoms": {"columns": "atom, x, y and z (Å from the defect's middle), Bader charge (e), and initial-state shift (eV; Au 4f, O 1s and Si 2p) from its own site in the perfect crystal, or for one of the defect's own atoms from its reference", "rows": ["O1 0.404 -0.815 0.446 -1.31 -1.45", "Au2 -0.968 0.221 -0.466 +1.26 +5.70", "Si3 1.595 -0.298 1.374 +3.20 -1.21", "O4 -2.178 1.574 -1.165 -1.33 -1.66", "O5 -1.836 0.449 1.262 -1.29 -1.54", "O6 -0.332 -0.331 -2.233 -1.31 -1.48", "O7 1.489 1.176 2.076 -1.62 -0.71", "O8 1.575 -1.413 2.551 -1.60 -1.08", "O9 1.173 -2.505 -1.500 -1.61 -0.98", "O10 3.048 -0.323 0.650 -1.62 -0.73", "Si11 0.235 -1.964 3.269 +3.23 -0.86", "Si12 -3.420 0.321 1.431 +3.21 -1.28", "O13 -0.639 -3.004 2.397 -1.62 -0.66", "Si14 0.241 -1.776 -2.601 +3.21 -1.26", "O15 3.383 1.620 -1.162 -1.62 -0.54", "Si16 -2.576 2.332 -2.488 +3.22 -1.25"]}, "references": {"Au_Si(-3)": "One Au lies 0.73 Å from a 4-fold site of Si, with 4 O at 2.04 to 2.63 Å and 1 Si at 2.55 Å."}, "primitive_cell_Å": ["4.9192 0.0000 0.0000", "-2.4596 4.2602 0.0000", "0.0000 0.0000 5.4160"], "supercell_matrix": [[-2, 1, 0], [-2, -3, 0], [2, 1, 2]], "nearest_image_Å": 13}, "run_times": ["r²SCAN relaxation in VASP, with core levels and a triplet's single point, 2 runs (144 atoms): 1,048 to 1,719 s each on 16 vCPUs (AMD EPYC).", "r²SCAN relaxation of the perfect cell in VASP, with core levels and Bader charges (144 atoms): 271 s on 16 vCPUs (Intel Xeon).", "r²SCAN single point in VASP, and its Bader charges in critic2, 3 runs (144 atoms): 183 to 193 s each on 16 vCPUs (AMD EPYC, Intel Xeon).", "r²SCAN single points without a core hole and with each, in VASP, from a semilocal warm-up, 4 runs (144 atoms): 248 to 750 s each on 16 vCPUs (AMD EPYC, Intel Xeon).", "HSE06 single point without a core hole, in VASP, from a semilocal warm-up, 3 runs (144 atoms): 472 to 826 s each on 16 vCPUs (AMD EPYC).", "HSE06 single point with a core hole, in VASP, from a semilocal warm-up, 6 runs (144 atoms): 634 to 1,044 s each on 16 vCPUs (AMD EPYC, Intel Xeon).", "PBEsol single points without a core hole and with each, in VASP, from a semilocal warm-up, 4 runs (144 atoms): 152 to 333 s each on 16 vCPUs (AMD EPYC).", "PBEsol single point without a core hole, in VASP, from a semilocal warm-up (144 atoms): 74 s on 16 vCPUs (Intel Xeon)."]}